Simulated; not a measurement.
{"formula": "ThRu2Si2", "space_group": "I4/mmm", "property": "plasma frequency and Fermi velocity", "method": {"name": "r²SCAN", "program": "The DFT code and BoltzTraP2 26.3.1", "known_error": "In our tests on 28 metals, its plasma frequencies missed the measured ones by 13% in the median and were mostly too high, most of all in the magnets Fe and FeSn, at 1.7 and 2.6 times the measured."}, "notes": ["BoltzTraP2 interpolated the bands from 264 irreducible k-points. The sums over the Fermi surface are at 300 K, without spin–orbit coupling. The plasma frequency is Drude's, unscreened. All electrons are taken to have one mean free path λ, which isn't calculated. Correlations that make electrons heavier are left out."], "structure": {"cell": {"a": 4.209, "c": 9.744}, "sites": [["Th", "2a", 0, 0, 0], ["Ru", "4d", 0, 0.5, 0.25], ["Si", "4e", 0, 0, 0.3664]], "relaxed_in": "r²SCAN", "starting_structure": "a calculated one from the Materials Project"}, "values": {"plasma_frequency_eV": 4.5, "rms_fermi_velocity_1e5_m_per_s": 5.5, "resistivity_times_mean_free_path_1e-16_ohm_m2": 14.3, "lowest_plasma_frequency_eV": 3.59, "highest_plasma_frequency_eV": 5.92, "resistivity_times_mean_free_path_along_best_axis_1e-16_ohm_m2": 8.97, "resistivity_times_mean_free_path_along_worst_axis_1e-16_ohm_m2": 20.2}, "ground_state": {"method": "r²SCAN", "program": "dft", "energy_above_hull_meV_per_atom": 0, "magnetic_order": "none"}, "notes_on_the_results": {"notes": ["The plasma frequency is 3.59 eV in the ab plane and 5.92 along c, with a root mean square of 4.50. On their own k-mesh, these sums have 0.44 states per eV and atom at the Fermi level.", "The resistivity times λ is 20.2 × 10⁻¹⁶ Ω m² in the ab plane and 8.97 along c, with a harmonic mean of 14.3."]}, "run_times": {"this_property": ["r²SCAN single point with band energies, 3 runs (5 atoms, 512 k-points): from 9 s (bands at 89 k-points) to 12 s (bands at 320 k-points) on 4 vCPUs (AMD EPYC), summing to 33 s.", "BoltzTraP2, band interpolation and Boltzmann transport, 2 runs (5 atoms, 5 bands): 7 s (264 irreducible k-points) and 9 s (89 irreducible k-points) on 4 vCPUs (AMD EPYC).", "Together these used 3.3 vCPU-minutes."]}}